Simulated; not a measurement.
{"formula": "HgIn2Te4", "space_group": "I-4", "property": "the gap, split-off energies, and Rashba and valley splittings of an insulator", "method": {"name": "a study of the band edges with spin–orbit coupling, starting from the crystal as relaxed in r²SCAN+rVV10", "program": "dft", "settings": {"functional": "r2SCAN"}, "run_in": "r²SCAN with spin–orbit coupling", "as_run": ["The DFT code calculated the crystal again in r²SCAN with spin–orbit coupling, self-consistently and with no atom moved."], "in_general": "The DFT code finds the band edges self-consistently with spin–orbit coupling, on the ground state's structure. A Rashba or other linear coefficient is half the slope at which the spins' branches part, from where time reversal joins them. In r²SCAN, split-off energies lie typically 5% under the measurements in Carrier and Wei (arXiv:cond-mat/0403409). One giant Rashba splitting matches Sakano's photoemission (arXiv:1205.3005). The gaps are too narrow. The DFT code gives the levels and spins. Our own scripts take their differences and slopes, and take the crystal field out of a split-off energy by Hopfield's model.", "caveats": ["Two orderings of Hg and In have been reported. This is the one in I-4, and the one in I-42m is calculated apart."]}, "notes": ["The DFT code calculated the crystal again in r²SCAN with spin–orbit coupling, self-consistently and with no atom moved."], "values": {"band_gap_with_spin–orbit_coupling_in_r²SCAN_in_eV": 0.73, "split-off_energy_of_the_valence_edge_in_r²SCAN_in_eV": 0.802, "spin_splitting_at_the_valence_edge_in_r²SCAN_in_meV": 0, "linear_coefficient_of_the_valence_edge's_spin_splitting_in_r²SCAN_in_eV_Å": 0.17, "share_of_Rashba's_pattern_in_the_valence_edge's_spins_in_r²SCAN_in_%": 0, "share_of_the_valence_edge's_spins_on_one_axis_in_r²SCAN_in_%": null, "overall_share_of_the_valence_edge's_spins_on_one_axis_in_r²SCAN_in_%": null, "split-off_energy_of_the_conduction_edge_in_r²SCAN_in_eV": null, "spin_splitting_at_the_conduction_edge_in_r²SCAN_in_meV": 0, "linear_coefficient_of_the_conduction_edge's_spin_splitting_in_r²SCAN_in_eV_Å": 0.26, "share_of_Rashba's_pattern_in_the_conduction_edge's_spins_in_r²SCAN_in_%": 0, "share_of_the_conduction_edge's_spins_on_one_axis_in_r²SCAN_in_%": 50, "overall_share_of_the_conduction_edge's_spins_on_one_axis_in_r²SCAN_in_%": 50, "valley_splitting_of_the_valence_edge_in_r²SCAN_in_meV": 0}, "structure": {"cell": {"a": 6.284, "c": 12.457}, "sites": [["Hg", "2a", 0, 0, 0], ["In", "2b", 0, 0, 0.5], ["In", "2c", 0, 0.5, 0.25], ["Te", "8g", 0.2221, 0.2732, 0.6383]], "relaxed_in": "r²SCAN+rVV10", "starting_structure": "a measured one from the Crystallography Open Database"}, "notes_on_the_results": {"notes": ["Band gap with the coupling: 0.73 eV, direct, at Γ, against 0.99 eV without it.", "Without the coupling, the valence edge at Γ has three levels within 199 meV. With it, the second pair of levels there lies 135 meV lower than the first, and the third 887 meV lower. That fits one threefold level which the crystal field has split, with a split-off energy of 802 meV, though the levels' orbitals weren't examined.", "Without the coupling, the conduction edge isn't a threefold level that lies clear of the other bands, so it gets no split-off energy.", "Spins at the valence edge: the band's two branches lie within 1 meV of each other. Near Γ they part by 2αk, with a linear coefficient α of 0.17 eV Å across [0 0 1] and next to nothing along it. The two branches carry next to no spin.", "Spins at the conduction edge: the band's two branches lie within 1 meV of each other. Near Γ they part by 2αk, with a linear coefficient α of 0.26 eV Å across [0 0 1] and next to nothing along it. The spins turn the opposite way to k as k goes round the point, in Dresselhaus's pattern. Their component along any one axis makes up at most 50% of their squared length, with each direction of k weighted by its splitting squared. By the same measure, Rashba's pattern makes up 0%."]}, "run_times": {"this_calculation": ["r²SCAN single point, 2 runs (7 atoms): 13 s (36 k-points) and 23 s (144 k-points) on 4 vCPUs (AMD EPYC).", "r²SCAN single point with band energies, 2 runs (7 atoms, 5×5×5 k-mesh): 10 s (bands at 3 k-points) and 47 s (bands at 80 k-points) on 4 vCPUs (AMD EPYC).", "r²SCAN+SOC single point with band energies (7 atoms, 75 k-points, with a search for the band edges over many further k-points): 23 s on 16 vCPUs (AMD EPYC).", "Together these used 12 vCPU-minutes."]}}